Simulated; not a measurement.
{"formula": "ZnSnAsP", "space_group": "Cc", "property": "band gap under pressure", "method": {"name": "r²SCAN, from cells of slightly less and more volume with the shape and atoms relaxed, at 0 K", "program": "dft", "known_error": "In our tests of r²SCAN on nine mostly stiff crystals without moments, the gap's dE/d ln V was on average 1.0 eV from the measured one and its dE/dP 7 meV per GPa, though a soft crystal's error per GPa can be many times that."}, "notes": ["The slopes leave out spin–orbit coupling, which can change them."], "values": {"gap_slope_with_pressure_meV_per_GPa": 75.0, "gap_slope_with_log_volume_eV": -5.08, "least_direct_gap_slope_with_log_volume_eV": -5.08, "hydrostatic_bulk_modulus_GPa": 67.8}, "structure": {"cell": {"a": 8.142, "b": 8.142, "c": 7.057, "beta": 125.21}, "sites": [["Zn", "4a", 0, 0.1351, 0], ["Sn", "4a", 0.0123, 0.3784, 0.5003], ["As", "4a", 0.1202, 0.1117, 0.7502], ["P", "4a", 0.1429, 0.3656, 0.2503]], "relaxed_in": "r²SCAN", "starting_structure": "a calculated one from the Open Quantum Materials Database"}, "ground_state": {"method": "r²SCAN", "program": "dft", "energy_above_hull_meV_per_atom": 2, "band_gap_eV": 0.76, "band_gap_with_spin_orbit_eV": 0.71, "magnetic_order": "none"}, "notes_on_the_results": {"notes": ["With 2% less and more volume (steps of 0.02 in ln V), and the shape and atoms relaxed, the pressure changes by +1.42 and −1.29 GPa, which is a bulk modulus of 67.8 GPa. Each 1% of volume changes a by 0.34%, b by 0.34% and c by 0.33%, and the angles too.", "The r²SCAN gap changes by +102 meV when squeezed and by −101 meV when stretched, so dE/d ln V is −5.08 eV and dE/dP is 75.0 meV per GPa.", "The gap stays direct, so the least direct gap has nearly the same slope.", "The remaining notes are on the crystal's structure and ground state.", "At its size, the gap in r²SCAN is typically 20 to 40% too narrow, by our tests, and can be under half the real one."]}, "run_times": {"this_property": ["r²SCAN relaxation in a fixed cell, 7 runs (8 atoms, 200 k-points): from 9 s (3 steps) to 25 s (4 steps) on 16 vCPUs, summing to 1.9 min.", "r²SCAN single point with band energies, 3 runs (8 atoms, 128 k-points, bands at 59 k-points): 24 to 26 s each on 4 vCPUs (AMD EPYC), summing to 75 s.", "Together these used 36 vCPU-minutes."]}}